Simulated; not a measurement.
{"formula": "Mo2MnFe3", "space_group": "P6_3/mmc", "property": "plasma frequency and Fermi velocity", "method": {"name": "r²SCAN", "program": "The DFT code and BoltzTraP2 26.3.1", "known_error": "In our tests on 28 metals, its plasma frequencies missed the measured ones by 13% in the median and were mostly too high, most of all in the magnets Fe and FeSn, at 1.7 and 2.6 times the measured."}, "notes": ["BoltzTraP2 interpolated the bands from 280 irreducible k-points. The sums over the Fermi surface are at 300 K, without spin–orbit coupling. The plasma frequency is Drude's, unscreened. All electrons are taken to have one mean free path λ, which isn't calculated. Correlations that make electrons heavier are left out.", "These are the figures of the magnetic order that is given, and can change much with that order.", "The remaining notes are on the crystal's structure and ground state.", "r²SCAN puts the magnetic metals Cr, Fe and Co too low in energy beside many of their compounds, so one that has been made can seem unstable, most of all where that element is among its competing phases.", "A non-collinear magnetic order, of which none was calculated, may be lower.", "r²SCAN can give a metal moments that are too large, or that the real one lacks, and can choose the wrong order."], "caution": "The crystal's structure or ground state is in some doubt; see the notes after the results.", "values": {"plasma_frequency_eV": 2.66, "rms_fermi_velocity_1e5_m_per_s": 2.11, "resistivity_times_mean_free_path_1e-16_ohm_m2": 15.9, "lowest_plasma_frequency_eV": 2.12, "highest_plasma_frequency_eV": 2.89, "resistivity_times_mean_free_path_along_best_axis_1e-16_ohm_m2": 13.5, "resistivity_times_mean_free_path_along_worst_axis_1e-16_ohm_m2": 24.3, "spin_polarisation_of_current_percent": 29}, "structure": {"cell": {"a": 4.749, "c": 7.993}, "sites": [["Mo", "4f", "1/3", "2/3", 0.0619], ["Mn", "2a", 0, 0, 0], ["Fe", "6h", 0.8296, 0.6592, 0.25]], "relaxed_in": "r²SCAN", "starting_structure": "a calculated one from the Open Quantum Materials Database"}, "ground_state": {"method": "r²SCAN", "program": "dft", "energy_above_hull_meV_per_atom": 144, "magnetic_order": "ferrimagnetic", "kind_of_order_is_decided_in_this_method": false}, "notes_on_the_results": {"notes": ["The plasma frequency is 2.89 eV in the ab plane and 2.12 along c, with a root mean square of 2.66.", "The resistivity times λ is 13.5 × 10⁻¹⁶ Ω m² in the ab plane and 24.3 along c, with a harmonic mean of 15.9.", "The mean plasma frequency is 2.14 eV for the majority spin and 1.58 eV for the minority spin, which add in squares. In these sums the two spins have 0.49 and 0.31 states per eV and atom, with root-mean-square velocities of 2.17 and 2.02 × 10⁵ m/s. With one relaxation time, the current's spin polarisation is 29%, in favour of the majority spin.", "The remaining notes are on the crystal's structure and ground state.", "The magnetic order is undecided, since the lowest states are too close to rank with confidence.", "In its magnetic order, a distortion shifts atoms by up to 0.06 Å, which is averaged out in the structure that is given."]}, "run_times": {"this_property": ["r²SCAN single point with band energies, 5 runs (12 atoms, 847 k-points, spin-polarised): from 28 s (bands at 56 k-points) to 76 s (bands at 320 k-points) on 16 vCPUs (AMD EPYC), summing to 4.0 min.", "BoltzTraP2, band interpolation and Boltzmann transport, 3 runs (12 atoms, 16 bands): from 6 s (56 irreducible k-points) to 6 s (280 irreducible k-points) on 4 vCPUs (AMD EPYC), summing to 18 s.", "Together these used 65 vCPU-minutes."]}}